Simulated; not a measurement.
{"formula": "Hf2Ni2AlSb", "space_group": "I-42d", "property": "dielectric response", "method": {"name": "r²SCAN perturbation theory, at 0 K", "program": "dft"}, "notes": ["In our tests on crystals that have gaps under 1.5 eV and no Pb or Bi, the electronic permittivity was up to 40% off.", "The indices and the reflectance, at normal incidence, hold well below the gap and above the vibrations, and the polarisability is by Clausius and Mossotti's relation. A single permittivity is a mean over directions, and the single index and the reflectance follow from the mean electronic permittivity. The principal indices are listed lowest first, and the birefringence is their spread.", "Tensors have x along a and y in the plane of a and b, and a Born tensor is that of the atom at its site's listed position, with a row for each direction of the field.", "The listed frequencies are harmonic, at Γ and transverse, with each degenerate set given once. Stability away from Γ wasn't calculated.", "The static permittivity is for a cell that keeps its shape, so it leaves out any part from a piezoelectric strain.", "The values leave out spin–orbit coupling.", "The remaining notes are on the crystal's structure and ground state.", "In an intermetallic compound, boride, carbide or silicide of a transition metal, the gap in r²SCAN can be too wide as well as too narrow."], "caution": "Some of these results are doubtful; see the notes after them.", "values": {"static_permittivity": 24.6, "electronic_permittivity": 19.3, "ionic_permittivity": 5.38, "refractive_index": 4.39, "principal_refractive_indices": [4.383, 4.383, 4.402], "birefringence": 0.019, "reflectance_below_the_gap": 0.395, "electronic_polarisability_Å3_per_formula_unit": 22.0, "static_permittivity_tensor": [[24.6, 0, 0], [0, 24.6, 0], [0, 0, 24.8]], "electronic_permittivity_tensor": [[19.2, 0, 0], [0, 19.2, 0], [0, 0, 19.4]], "born_charges_e": [{"site": "Hf", "mean": 2.69, "tensor": [[2.89, 0.45, 0], [0.4, 2.51, 0], [0, 0, 2.68]]}, {"site": "Ni", "mean": -3.74, "tensor": [[-3.76, 0, 0], [0, -3.74, -0.21], [0, -0.49, -3.73]]}, {"site": "Al", "mean": 1.14, "tensor": [[1.2, 0.1, 0], [-0.1, 1.2, 0], [0, 0, 1.01]]}, {"site": "Sb", "mean": 0.96, "tensor": [[0.9, -0.16, 0], [0.16, 0.9, 0], [0, 0, 1.07]]}], "infrared_active_frequencies_cm-1": [92, 96, 110, 157, 172, 189, 201, 210, 224, 240, 247, 296, 301, 315], "permittivity_that_each_adds": [0.05, 0.0, 0.01, 0.01, 0.0, 0.0, 0.82, 1.25, 1.36, 0.89, 0.45, 0.16, 0.26, 0.11], "other_optical_frequencies_cm-1": [91, 134, 134, 172, 212, 216, 234, 242, 329], "highest_polar_longitudinal_frequency_cm-1": 318}, "structure": {"cell": {"a": 5.984, "c": 11.969}, "sites": [["Hf", "8c", 0, 0, 0.2436], ["Ni", "8d", 0.2467, 0.25, 0.125], ["Al", "4a", 0, 0, 0], ["Sb", "4b", 0, 0, 0.5]], "relaxed_in": "r²SCAN", "starting_structure": "a calculated one from the Open Quantum Materials Database"}, "ground_state": {"method": "r²SCAN", "program": "dft", "energy_above_hull_meV_per_atom": 0, "magnetic_order": "none"}, "notes_on_the_results": {"notes": ["The k-mesh may be coarse for the vibrations. It wasn't refined further, since a small error in their forces would change the static permittivity by under 4%.", "The least direct gap is only 0.66 eV in r²SCAN, whose gaps are usually too narrow, so the electronic permittivity and the figures that grow with it may be too large. In our tests r²SCAN's ε∞ was 7% above measurement in GaAs, but 29% in Cu₂O, whose band edge has d states.", "Of the 5.38 that the ions add to the mean permittivity, 1.36 comes from the vibration at 224 cm⁻¹ (kinetic energy 65% Ni, 19% Sb and 14% Hf), 1.25 from that at 210 cm⁻¹ (84% Ni and 15% Hf) and 0.89 from that at 240 cm⁻¹ (71% Ni, 18% Sb and 11% Hf). The lowest vibration that adds 0.1 or more is at 201 cm⁻¹ (51% Ni, 30% Hf and 17% Sb), and adds 0.82. The polar vibrations' mean frequency, weighted by what each adds and taken over inverse squares, is 225 cm⁻¹. That leaves out those under 201 cm⁻¹, which together add only 0.08.", "The lowest optical vibration's kinetic energy is 72% Hf and 24% Sb, and the highest one's 93% Al."], "on_the_method": {"known_error": "In our tests against measurements, in r²SCAN, electronic permittivities over 5, in transition metals' compounds, were typically 16% too high (12 crystals), and static ones from 20 to 40 were 16% off (20, mostly measured at room temperature)."}}, "run_times": {"this_property": ["r²SCAN DFPT Γ-point phonons, permittivity and Born charges with their ground state (12 atoms, 200 k-points, further k-points of its own for the field's response): 2.0 min on 16 vCPUs (AMD EPYC)."]}}